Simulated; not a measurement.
{"formula": "RbAgVTe3", "space_group": "P2_1/m", "property": "electric field gradients and quadrupole couplings", "method": {"name": "r²SCAN+rVV10", "program": "dft", "known_error": "In our tests on 74 crystals, none a known magnet or with a U, 83 quadrupole couplings lay typically 10% from the measured ones, but small ones can be far off, and in four salts with nearly degenerate d orbitals Fe's Mössbauer splittings were mostly 1.6 to 3 times too large."}, "notes": ["The gradients are for atoms at rest. Vzz is the tensor's principal value of largest size. A coupling is the size of eQVzz/h, for the isotope's tabulated quadrupole moment Q (Stone, IAEA, INDC(NDS)-0833, 2021). A site's number counts its element's sites in the structure's order.", "Spin–orbit coupling is left out, which can move the gradients at and beside Te. In our tests it moved some heavy elements' by next to nothing, and Bi's in Bi₂Se₃ by over half.", "The gradients are those of the magnetic state, whose order, uneven filling of the orbitals or slight distortion can give a site a gradient or an asymmetry that the structure's symmetry forbids. Where it makes a site's atoms differ, the largest is given. An NQR line leaves out the hyperfine field of that order, which would split it.", "The remaining notes are on the crystal's structure and ground state.", "r²SCAN+rVV10 can give a metal moments that are too large, or that the real one lacks, and can choose the wrong order."], "caution": "Some of these results are doubtful; see the notes after them.", "structure": {"cell": {"a": 8.963, "b": 4.08, "c": 10.586, "beta": 113.45}, "sites": [["Rb", "2e", 0.2497, 0.25, 0.2735], ["Ag", "2e", 0.0689, 0.25, 0.6041], ["V", "2e", 0.6986, 0.25, 0.1664], ["Te", "2e", 0.116, 0.25, 0.8743], ["Te", "2e", 0.5312, 0.25, 0.8774], ["Te", "2e", 0.7286, 0.25, 0.4285]], "relaxed_in": "r²SCAN+rVV10", "starting_structure": "a calculated one from the Alexandria database"}, "values": {"sites": {"Rb": {"Vzz_1e21_V_per_m2": -2.07, "asymmetry": 0.6, "isotope": "87Rb", "quadrupole_coupling_size_MHz": 6.68, "highest_NQR_line_MHz": 3.53}, "Ag": {"Vzz_1e21_V_per_m2": -1.57, "asymmetry": 0.63}, "V": {"Vzz_1e21_V_per_m2": 3.5, "asymmetry": 0.04, "Vzz_axis": "towards a neighbouring Te", "isotope": "51V", "quadrupole_coupling_size_MHz": 4.4, "highest_NQR_line_MHz": 0.943}, "Te1": {"Vzz_1e21_V_per_m2": 16.9, "asymmetry": 0.82}, "Te2": {"Vzz_1e21_V_per_m2": -17.4, "asymmetry": 0.19}, "Te3": {"Vzz_1e21_V_per_m2": -16.1, "asymmetry": 0.99}}}, "ground_state": {"method": "r²SCAN+rVV10", "program": "dft", "energy_above_hull_meV_per_atom": 53, "magnetic_order": "antiferromagnetic"}, "notes_on_the_results": {"notes": ["By Löwdin's projections, V's d orbitals hold 3.78 electrons, and dxy + dx²−y² − (dxz + dyz)/2 − dz² is +0.24, with z along the axis of Vzz. These counts move charge from anions to cations, so they compare only between sites with like neighbours, and to about 0.03 electron. A positive imbalance makes Vzz more positive, but uneven p orbitals, which aren't counted, often outweigh it.", "At Rb, Ag, Te1, Te2 and Te3, a coarser mesh of k-points may change the gradient by up to a quarter, or by 0.04 × 10²¹ V/m² where it is small.", "Where the asymmetry is near 1, Vzz's sign and axis say little."]}, "run_times": {"this_property": ["r²SCAN+rVV10 single point with electric field gradients, 2 runs (24 atoms, spin-polarised): 4.2 min (140 k-points) and 5.6 min (264 k-points) on 16 vCPUs (Intel Xeon).", "r²SCAN+rVV10 single point (24 atoms, 120 k-points, spin-polarised): 3.1 min on 16 vCPUs (Intel Xeon).", "Together these used 3.4 vCPU-hours."]}}